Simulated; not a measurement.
{"formula": "BiCdO2I", "space_group": "P2_1/m", "property": "electric field gradients and quadrupole couplings", "method": {"name": "r²SCAN+rVV10", "program": "dft", "known_error": "In our tests on 74 crystals, 83 quadrupole couplings of various elements lay typically 10% from the measured ones, and within 25% four times in five, though small ones can be far off."}, "notes": ["The gradients are for atoms at rest. Vzz is the tensor's principal value of largest size. A coupling is the size of eQVzz/h, for the isotope's tabulated quadrupole moment Q (Stone, IAEA, INDC(NDS)-0833, 2021, and for Bi arXiv:2503.19488). A site's number counts its element's sites in the structure's order. The gradients are calculated with harder PAW data than usual, which can change the gradients at elements other than Bi by about a tenth.", "Spin–orbit coupling is left out, which can move the gradients at and beside Bi and I. In our tests it moved some heavy elements' by next to nothing, and Bi's in Bi₂Se₃ by over half.", "The remaining notes are on the crystal's structure and ground state.", "Without spin–orbit coupling, a wide gap in r²SCAN+rVV10 of an oxide of Bi is typically within about 10% of the measured edge of absorption.", "With spin–orbit coupling a gap in r²SCAN+rVV10 is usually too narrow, so it needn't be nearer the real one than the gap without."], "values": {"sites": {"Bi": {"Vzz_1e21_V_per_m2": -35.8, "asymmetry": 0.55, "Vzz_axis": "at 34° to its shortest bond (to O)", "isotope": "209Bi", "quadrupole_coupling_size_MHz": 366, "highest_NQR_line_MHz": 59.5}, "Cd": {"Vzz_1e21_V_per_m2": 9.77, "asymmetry": 0.25}, "O1": {"Vzz_1e21_V_per_m2": 3.83, "asymmetry": 0.45, "isotope": "17O", "quadrupole_coupling_size_MHz": 2.37, "highest_NQR_line_MHz": 0.686}, "O2": {"Vzz_1e21_V_per_m2": -2.92, "asymmetry": 0.11, "isotope": "17O", "quadrupole_coupling_size_MHz": 1.81, "highest_NQR_line_MHz": 0.541}, "I": {"Vzz_1e21_V_per_m2": 28.4, "asymmetry": 0.24, "isotope": "127I", "quadrupole_coupling_size_MHz": 473, "highest_NQR_line_MHz": 140}}}, "structure": {"cell": {"a": 6.829, "b": 4.211, "c": 7.692, "beta": 98.95}, "sites": [["Bi", "2e", 0.1666, 0.25, 0.3989], ["Cd", "2e", 0.1344, 0.25, 0.8962], ["O", "2e", -0.0095, 0.25, 0.1426], ["O", "2e", 0.9625, 0.25, 0.5976], ["I", "2e", 0.5173, 0.25, 0.7877]], "relaxed_in": "r²SCAN+rVV10", "starting_structure": "a calculated one from the Alexandria database"}, "ground_state": {"method": "r²SCAN+rVV10", "program": "dft", "energy_above_hull_meV_per_atom": 20, "magnetic_order": "none"}, "notes_on_the_results": {"notes": ["By Löwdin's projections, Bi's p orbital along the axis of Vzz holds 0.69 electrons, and the two across it 0.57 each on average. These counts move charge from anions to cations, so they compare only between sites with like neighbours, and to about 0.03 electron. In our tests an imbalance of under 0.2 electron followed the gradient poorly.", "The remaining notes are on the crystal's structure and ground state.", "The crystal lies 20 meV per atom above another structure of this formula, one from our own calculations in space group C2/m."]}, "run_times": {"this_property": ["r²SCAN+rVV10 single point with electric field gradients (10 atoms, 180 k-points, 800 eV cutoff): 20 s on 16 vCPUs (Intel Xeon).", "r²SCAN+rVV10 single point (10 atoms, 180 k-points): 12 s on 16 vCPUs (Intel Xeon).", "Together these used 8.5 vCPU-minutes."]}}